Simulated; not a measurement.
{"formula": "YCoSn3", "space_group": "I4mm", "property": "relaxed structure and formation energy", "method": {"name": "r²SCAN", "program": "dft", "known_error": "On alloys and other crystals with few anions or none in our tests, it missed measured formation enthalpies by 0.05 eV per atom and volumes by 1.5% on average. Its competing phases and elements may have used any of our builds. Put on one zero, their energies agreed within 0.13 meV per atom in nine of ten, but about one magnetic run in fifty ended in another state."}, "notes": ["The values with spin–orbit coupling rest on a further run, with no atom moved. All the others leave it out.", "The hull is built from a list of measured and predicted phases of these elements, in the same method. Most of those were relaxed by a learned potential and then loosely by DFT, which in a few left the potential's cell as it was.", "In our tests the cohesive energies of 22 transition metals missed by 0.4 eV per atom on average, and a compound carries its elements' errors in proportion.", "The states at the Fermi level are averaged over about 0.1 eV.", "A label such as Sn1 counts that element's sites, in the structure's order.", "The formation energy is relative to hcp Y (ferromagnetic in r²SCAN, unlike the real metal; the moments lower that metal by about 40 meV per Y atom), ferromagnetic fcc Co (lower in r²SCAN than its usual form) and grey Sn.", "Our list of phases has no other structure of this formula, so none was compared.", "r²SCAN puts the magnetic metals Cr, Fe and Co too low in energy beside many of their compounds, so one that has been made can seem unstable, most of all where that element is among its competing phases. In our tests, the formation energies of CoSb, Co₂P, Zr₂Co, HfCo₂, FeGe, FeSi and Cr₃Si lay about 0.1 to 0.2 eV per atom above measured ones, but those of Pt's alloys with Cr or Fe (CrPt₃, FePt, FePt₃ and Fe₃Pt) lay about as far below. r²SCAN puts grey tin, the reference for Sn, about 0.1 eV per atom too far below white tin, the metal (against the real difference in Mehl et al., arXiv:2010.07168). So a metal's formation energy can be about 0.1 eV too high for each Sn atom, as our fit to measured intermetallics also finds, with a wide scatter. That changes its energy above the hull only where elemental Sn is a competing phase."], "structure": {"cell": {"a": 4.636, "c": 10.646}, "sites": [["Y", "2a", 0, 0, 0], ["Co", "2a", 0, 0, 0.3112], ["Sn", "2a", 0, 0, 0.5368], ["Sn", "4b", 0, 0.5, 0.2317]], "relaxed_in": "r²SCAN", "before_relaxation": {"source": "a guess, made by putting other elements into a known structure and scaling its cell", "space_group": "I4mm", "cell": {"a": 4.626, "c": 10.495}, "sites": [["Y", "2a", 0, 0, 0], ["Co", "2a", 0, 0, 0.3361], ["Sn", "2a", 0, 0, 0.5659], ["Sn", "4b", 0, 0.5, 0.2353]]}}, "values": {"formation_energy_eV_per_atom": -0.251, "energy_above_hull_meV_per_atom": 133, "cohesive_energy_eV_per_atom": 3.98, "band_gap_eV": 0.0, "states_at_fermi_level_per_eV_per_atom": 0.33, "unenhanced_sommerfeld_coefficient_mJ_per_K2_per_mol_of_atoms": 0.78, "density_g_per_cm3": 7.32, "volume_Å3_per_atom": 22.88, "magnetic_order": "none", "formation_energy_with_spin_orbit_eV_per_atom": -0.251, "band_gap_with_spin_orbit_eV": 0.0, "states_at_fermi_level_with_spin_orbit_per_eV_per_atom": 0.33, "dimensions_of_bonding": 3, "is_polar": true, "nearest_neighbours_Å": {"Co–Sn": 2.4, "Y–Sn": 3.3}, "neighbours": {"Y": "12 Sn (4 at 3.30, 4 at 3.39 and 4 at 3.68 Å) and 1 Co at 3.31 Å", "Co": "5 Sn (1 at 2.40 and 4 at 2.47 Å) and 1 Y at 3.31 Å", "Sn1": "1 Co at 2.40 Å, 4 Sn at 3.11 Å and 4 Y at 3.30 Å", "Sn2": "2 Co at 2.47 Å (140° apart), 6 Sn (2 at 3.11 and 4 at 3.28 Å) and 4 Y (2 at 3.39 and 2 at 3.68 Å)"}, "lowest_mixture_of_other_formulas": [{"formula": "Y2Sn5", "space_group": "Pmmn", "share_of_atoms": 0.7, "formation_energy_eV_per_atom": -0.549, "structure_is_by_analogy": true}, {"formula": "Co", "share_of_atoms": 0.2}, {"formula": "Sn", "share_of_atoms": 0.1}], "energy_above_that_mixture_meV_per_atom": 133}, "notes_on_the_results": {"notes": ["DFT reaches this structure both by itself and after a learned potential has taken the relaxation's first steps. No distortion of lower symmetry was looked for, except any that an order of spins or orbitals brings, so the crystal may be unstable against one.", "No lower state came from starting with parallel or opposed spins."]}, "run_times": {"relaxation_and_ground_state": ["The learned potential PET-OMat, first guess at the structure, which DFT may not use (5 atoms): 12 s on 4 vCPUs (AMD EPYC).", "r²SCAN single point, 9 runs: from 6 s (5 atoms, 75 k-points, spin-polarised) to 31 s (10 atoms, 144 k-points, spin-polarised, light settings) on 4 vCPUs (AMD EPYC), summing to 2.1 min.", "r²SCAN single point (10 atoms, 144 k-points, spin-polarised, light settings): 19 s on 16 vCPUs (AMD EPYC).", "r²SCAN relaxation, 2 runs (5 atoms): 15 s (128 k-points, 6 steps) and 20 s (400 k-points, 5 steps) on 4 vCPUs (AMD EPYC).", "r²SCAN single point with band energies (5 atoms, 400 k-points, bands at 199 k-points): 23 s on 4 vCPUs (AMD EPYC).", "r²SCAN single point with density of states (5 atoms, 243 k-points, 1,944-point k-mesh for the density of states): 17 s on 4 vCPUs (AMD EPYC).", "r²SCAN+SOC single point with density of states (5 atoms, 243 k-points, 1,944-point k-mesh for the density of states): 19 s on 16 vCPUs (AMD EPYC).", "Together these used 24 vCPU-minutes."]}}